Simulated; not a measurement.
{"material": "amorphous SiO₂/largely crystalline HfO₂ with an oxide layer of Y, at 3.6×10¹⁴ cations/cm²", "family": "thinner and thicker dipole layers between amorphous silica and largely crystalline hafnia", "design": {"dopant": "Y", "codopant": null, "share": 50, "cations": 4}, "added_cations_1e14_per_cm2": {"Y": 3.63}, "method": "Learned potentials made this structure. NEP89 quenched the two films, and PET-MAD relaxed them, and then, with every mass set to 25 u, melted the middle of the stack at 5000 K, held it at 3200 K for 4.5 ps, cooled it to 1400 K in 9 ps and then to 100 K, and relaxed it. r²SCAN at 500 eV (PAW, Γ point, dipole correction) then relaxed it for up to 12 steps, towards 0.12 eV/Å. Atoms tagged 0 stayed where the potentials put them, and those tagged 2 moved as one body. The undoped stacks' and crystalline oxides' values were calculated beforehand in the DFT code, with the same PAW files. A threshold shift is the vacuum step of a blank, which is the same stack with a layer of HfO₂, less this stack's. The blank's layer has as many cations as this one. What HSE06 adds to the blank is taken from a blank with eight. No cell was tested for whether bonds still join the silica to the hafnia.", "check_against_measurements": "At this dose the method failed its check. With La, Al and Y, mean shifts from the blank were 0.165 V off, where predicting no shift gives 0.166, though the three came out in the measured order. From the stack with no layer, which wasn't the check's zero, they were 0.05 V off. The measured values were interpolated or scaled from other doses, and the other elements and quantities are unchecked at this one. Measured with Y alone, in other stacks: −0.14 V for 0.1 nm of its oxide, and −0.22 V for 0.7 nm (Zheng et al., IEEE Transactions on Electron Devices, 2022).", "limits": "There is no silicon channel, gate metal or fixed charge, and the layer was put at the interface by hand. The potentials have no explicit long-range electrostatics. PET-MAD's energies favour large dipoles more than r²SCAN's do, so it probably exaggerates differences between layers. The slab's free faces can set its gap. The melt's height is fixed by an assumed volume for each oxide, which the added thickness mostly repeats.", "note": "This is one small glass. Its step scatters from glass to glass by 0.6 to 1.2 V, depending on the layer, so only the mean of many is a prediction. A state's shares are as the DFT code divides it among the atoms, and another division would give other shares.", "zero_of_the_shifts": "The blank only adds HfO₂ to HfO₂, which should shift nothing, yet its vacuum step lies 0.21 ± 0.05 V from that of the stack with no layer, for an unknown cause. So the zero of these shifts is unsure by about that much, and those from the blank were mostly more negative than the measured ones. This layer's mean shift is negative from the blank and positive from the stack with no layer, so the calculation doesn't show which way it moves a threshold.", "threshold_shift_of_all_cells_V": {"mean": -0.165, "standard_error": 0.071, "cells": 128, "mean_from_the_stack_with_no_layer": 0.048}, "r2SCAN": {"vacuum_step_hafnia_less_silica_eV": -2.009, "slab_gap_eV": 4.07, "highest_filled_state_shares": {"Si": 0.02, "O": 0.96, "Hf": 0.0, "Y": 0.02}, "lowest_empty_state_shares": {"Si": 0.0, "O": 0.4, "Hf": 0.6, "Y": 0.01}, "threshold_shift_V": 0.036, "largest_force_left_eV_per_angstrom": 0.078, "dopants": {"Y": {"effective_coordination_number": 4.85, "oxygen_bond_angstrom": 2.23, "share_of_its_oxygens_on_Si": 0.71, "share_of_its_oxygens_on_Hf": 0.57}}, "Si_O_Si_bridges": 42, "oxygens_on_one_Si": 13, "O_O_bonds": 0}, "structure_from_the_learned_potentials": {"cell_angstrom": [10.5, 10.5, 28.0], "elements": "Si O O O O O Si Si Si O O Si O O O O Si O Si O O Si Si O O O Si O O Si O O Si Si O Si O Si O O Si Si Si O O O O O Si O O O O O O O O O Si O O O Si O Si O Si O O O Si O Hf Hf Hf O O O O O O O O O O O O Hf Hf Hf O O Hf Hf Hf O Hf Hf O Hf Hf O O O O O Hf O O O Hf Hf O Hf O O O Hf O Hf O O O O O O O O Hf O O O O O O Hf Hf Hf O Hf O O O O Y O Y O O Y O O Y O", "tags": "1110001011101001010110000001010001111000110010010101001010110110100101012222112221122111111211222121212111221111211122122111122222122121222111221111111111", "positions_angstrom": [[8.99, 5.527, 11.433], [9.266, 5.075, 9.87], [3.382, 7.502, 9.979], [1.648, 9.165, 5.7], [3.771, 7.743, 5.322], [7.476, 1.032, 5.963], [0.347, 10.424, 14.393], [8.667, 5.42, 8.376], [5.77, 7.133, 13.87], [0.333, 0.086, 12.727], [6.54, 1.603, 10.539], [5.131, 8.196, 6.109], [8.97, 9.012, 11.624], [7.151, 5.95, 8.256], [3.136, 3.356, 7.265], [10.045, 6.321, 12.443], [9.757, 3.975, 6.354], [8.324, 7.291, 16.409], [4.71, 3.02, 7.237], [2.962, 3.88, 13.664], [1.716, 4.37, 9.403], [0.182, 9.459, 6.316], [2.316, 7.725, 6.018], [6.136, 0.165, 7.985], [9.752, 8.157, 5.978], [8.655, 4.036, 7.542], [6.038, 0.501, 6.425], [1.142, 8.567, 11.041], [9.465, 2.635, 5.548], [1.966, 4.362, 10.992], [4.958, 1.707, 6.299], [1.26, 6.576, 5.599], [10.224, 6.617, 6.163], [2.527, 7.677, 11.449], [9.958, 1.234, 14.852], [3.516, 2.713, 12.632], [7.856, 6.669, 11.018], [5.891, 5.716, 7.267], [1.317, 1.88, 8.567], [0.708, 3.971, 7.071], [5.61, 1.211, 9.243], [6.282, 1.601, 12.182], [0.189, 0.71, 8.725], [9.818, 6.382, 7.735], [6.31, 8.813, 10.831], [0.458, 9.828, 7.892], [9.933, 0.17, 5.6], [3.22, 3.335, 11.156], [9.016, 1.282, 6.316], [2.992, 1.27, 12.96], [6.062, 6.858, 6.093], [10.39, 0.324, 10.269], [9.345, 1.273, 7.937], [4.539, 5.926, 8.159], [2.216, 5.912, 11.506], [2.402, 7.455, 7.628], [8.491, 4.252, 12.28], [9.585, 5.311, 5.425], [10.493, 9.636, 11.402], [7.68, 1.621, 12.908], [4.741, 8.423, 7.68], [6.326, 6.215, 15.146], [7.577, 8.13, 11.576], [5.104, 2.772, 8.781], [4.98, 9.708, 11.166], [5.697, 9.625, 5.602], [1.774, 3.389, 8.136], [0.811, 3.905, 12.06], [5.662, 4.224, 6.667], [5.013, 8.405, 14.368], [3.788, 7.325, 8.435], [4.534, 0.17, 9.937], [4.441, 4.596, 22.238], [7.941, 9.849, 22.256], [6.191, 1.932, 21.142], [7.941, 0.817, 20.864], [2.782, 7.471, 19.041], [2.683, 9.886, 18.064], [6.193, 8.554, 22.626], [4.442, 3.343, 20.654], [7.945, 8.598, 20.671], [6.058, 7.497, 18.992], [3.714, 8.935, 11.823], [6.189, 5.744, 22.671], [6.188, 0.498, 22.678], [4.287, 2.516, 16.812], [6.164, 2.624, 18.838], [1.528, 5.716, 13.632], [2.997, 6.35, 17.187], [6.459, 6.683, 17.178], [1.139, 7.278, 17.054], [4.441, 0.816, 20.856], [9.822, 6.288, 17.226], [0.982, 3.198, 18.519], [4.44, 9.85, 22.253], [0.941, 0.817, 20.857], [0.941, 4.598, 22.244], [8.07, 3.493, 18.53], [4.443, 8.596, 20.67], [6.087, 1.033, 16.938], [7.94, 4.596, 22.242], [10.018, 4.428, 17.922], [2.691, 0.5, 22.674], [7.836, 2.454, 16.858], [7.689, 10.465, 16.53], [7.659, 5.322, 17.964], [2.693, 7.186, 21.151], [9.688, 3.304, 22.617], [1.03, 2.019, 16.934], [5.211, 2.729, 12.813], [4.31, 3.561, 18.499], [0.948, 8.664, 18.556], [9.694, 8.556, 22.627], [4.485, 8.832, 18.634], [9.639, 2.105, 18.926], [10.338, 10.042, 17.77], [7.942, 6.072, 20.858], [9.69, 1.935, 21.146], [4.888, 5.15, 17.297], [9.692, 7.187, 21.152], [2.693, 5.745, 22.671], [4.509, 7.699, 16.971], [1.802, 0.014, 15.17], [9.923, 7.294, 18.968], [2.784, 2.125, 18.948], [2.692, 3.305, 22.609], [0.936, 3.344, 20.66], [9.692, 0.5, 22.678], [2.691, 1.933, 21.14], [7.94, 3.344, 20.656], [2.464, 4.638, 18.229], [9.691, 5.745, 22.672], [0.943, 6.069, 20.858], [5.517, 10.482, 18.426], [0.941, 8.595, 20.67], [9.356, 0.967, 16.835], [0.941, 9.851, 22.252], [6.192, 7.187, 21.15], [6.19, 3.302, 22.611], [2.78, 0.948, 16.839], [4.981, 5.987, 13.089], [0.023, 5.837, 15.099], [4.442, 6.069, 20.853], [2.691, 8.557, 22.624], [9.585, 2.522, 12.798], [10.14, 9.053, 14.726], [9.112, 7.319, 14.28], [2.866, 5.786, 15.288], [5.469, 0.161, 12.427], [4.705, 4.612, 14.741], [4.494, 0.31, 15.822], [2.182, 7.568, 13.154], [3.612, 9.88, 13.937], [7.174, 7.799, 13.155]]}, "structure_after_r2SCAN": {"cell_angstrom": [10.5, 10.5, 28.0], "elements": "Si O O O O O Si Si Si O O Si O O O O Si O Si O O Si Si O O O Si O O Si O O Si Si O Si O Si O O Si Si Si O O O O O Si O O O O O O O O O Si O O O Si O Si O Si O O O Si O Hf Hf Hf O O O O O O O O O O O O Hf Hf Hf O O Hf Hf Hf O Hf Hf O Hf Hf O O O O O Hf O O O Hf Hf O Hf O O O Hf O Hf O O O O O O O O Hf O O O O O O Hf Hf Hf O Hf O O O O Y O Y O O Y O O Y O", "tags": "1110001011101001010110000001010001111000110010010101001010110110100101012222112221122111111211222121212111221111211122122111122222122121222111221111111111", "positions_angstrom": [[9.074, 5.632, 11.366], [9.292, 5.038, 9.848], [3.454, 7.565, 9.971], [1.648, 9.165, 5.7], [3.771, 7.743, 5.322], [7.476, 1.032, 5.963], [0.566, 10.646, 14.318], [8.667, 5.42, 8.376], [5.896, 7.218, 13.735], [0.53, 0.188, 12.662], [6.639, 1.635, 10.463], [5.131, 8.196, 6.109], [9.102, 9.086, 11.696], [7.151, 5.95, 8.256], [3.136, 3.356, 7.265], [10.161, 6.432, 12.308], [9.757, 3.975, 6.354], [8.482, 7.618, 16.143], [4.71, 3.02, 7.237], [3.112, 3.957, 13.607], [1.722, 4.404, 9.38], [0.182, 9.459, 6.316], [2.316, 7.725, 6.018], [6.136, 0.165, 7.985], [9.752, 8.157, 5.978], [8.655, 4.036, 7.542], [6.038, 0.501, 6.425], [1.246, 8.665, 10.986], [9.465, 2.635, 5.548], [2.052, 4.453, 10.948], [4.958, 1.707, 6.299], [1.26, 6.576, 5.599], [10.224, 6.617, 6.163], [2.619, 7.768, 11.424], [10.192, 1.494, 14.701], [3.652, 2.818, 12.542], [8.013, 6.812, 10.845], [5.891, 5.716, 7.267], [1.317, 1.88, 8.567], [0.708, 3.971, 7.071], [5.649, 1.239, 9.216], [6.396, 1.672, 12.101], [0.189, 0.71, 8.725], [9.818, 6.382, 7.735], [6.433, 8.93, 10.74], [0.458, 9.828, 7.892], [9.933, 0.17, 5.6], [3.334, 3.468, 11.087], [9.016, 1.282, 6.316], [3.124, 1.366, 12.81], [6.062, 6.858, 6.093], [10.383, 0.384, 10.266], [9.345, 1.273, 7.937], [4.539, 5.926, 8.159], [2.31, 5.997, 11.464], [2.402, 7.455, 7.628], [8.553, 4.416, 12.288], [9.585, 5.311, 5.425], [10.614, 9.725, 11.39], [7.796, 1.698, 12.829], [4.741, 8.423, 7.68], [6.46, 6.32, 15.011], [7.692, 8.232, 11.474], [5.104, 2.772, 8.781], [5.078, 9.774, 11.123], [5.697, 9.625, 5.602], [1.774, 3.389, 8.136], [0.92, 3.998, 12.042], [5.662, 4.224, 6.667], [5.188, 8.52, 14.236], [3.788, 7.325, 8.435], [4.563, 0.244, 9.939], [4.705, 5.003, 22.004], [8.205, 10.256, 22.023], [6.455, 2.339, 20.908], [8.205, 1.224, 20.63], [3.033, 7.84, 18.827], [2.928, 10.252, 17.869], [6.457, 8.961, 22.392], [4.706, 3.75, 20.42], [8.209, 9.005, 20.437], [6.31, 7.891, 18.762], [3.833, 8.996, 11.799], [6.453, 6.15, 22.437], [6.452, 0.904, 22.444], [4.555, 2.919, 16.541], [6.424, 2.97, 18.612], [1.678, 5.812, 13.583], [3.216, 6.68, 17.01], [6.668, 7.023, 16.958], [1.374, 7.61, 16.85], [4.705, 1.223, 20.622], [10.0, 6.66, 17.013], [1.235, 3.58, 18.282], [4.705, 10.257, 22.019], [1.205, 1.224, 20.623], [1.205, 5.004, 22.01], [8.333, 3.878, 18.294], [4.707, 9.002, 20.436], [6.334, 1.41, 16.739], [8.204, 5.003, 22.008], [10.262, 4.818, 17.748], [2.955, 0.907, 22.44], [8.089, 2.848, 16.62], [7.929, 10.829, 16.406], [7.914, 5.71, 17.771], [2.957, 7.593, 20.917], [9.952, 3.711, 22.383], [1.302, 2.435, 16.684], [5.343, 2.815, 12.709], [4.566, 3.909, 18.287], [1.203, 9.017, 18.326], [9.958, 8.963, 22.393], [4.726, 9.2, 18.401], [9.892, 2.478, 18.69], [10.616, 10.443, 17.604], [8.206, 6.478, 20.624], [9.954, 2.342, 20.912], [5.116, 5.506, 17.181], [9.957, 7.594, 20.918], [2.957, 6.152, 22.438], [4.713, 8.038, 16.762], [2.018, 0.269, 15.082], [10.153, 7.698, 18.744], [3.04, 2.474, 18.702], [2.956, 3.711, 22.375], [1.2, 3.751, 20.426], [9.956, 0.906, 22.444], [2.955, 2.34, 20.906], [8.205, 3.751, 20.423], [2.721, 4.993, 18.086], [9.955, 6.151, 22.438], [1.207, 6.476, 20.624], [5.734, 10.871, 18.216], [1.206, 9.002, 20.436], [9.592, 1.325, 16.684], [1.205, 10.258, 22.019], [6.456, 7.594, 20.916], [6.454, 3.709, 22.377], [3.02, 1.312, 16.649], [5.076, 6.088, 12.97], [0.167, 6.112, 14.989], [4.706, 6.476, 20.619], [2.955, 8.964, 22.39], [9.666, 2.678, 12.707], [10.34, 9.311, 14.738], [9.336, 7.628, 14.046], [3.025, 5.916, 15.19], [5.598, 0.232, 12.371], [4.858, 4.716, 14.671], [4.732, 0.642, 15.641], [2.26, 7.662, 13.11], [3.819, 10.056, 13.876], [7.303, 7.841, 13.027]]}, "run_times": ["melt and quench of 2 cells with the learned potential PET-MAD, 64 runs (154 atoms): 2,004 to 4,438 s each on 4 vCPUs (AMD EPYC, Intel Xeon).", "r²SCAN relaxation, 128 runs (154 atoms): 98 to 738 s each on 16 vCPUs (AMD EPYC, Intel Xeon).", "HSE06 single point, 4 runs (154 atoms): 364 to 607 s each on 16 vCPUs (AMD EPYC)."]}